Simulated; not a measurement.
{"formula": "ZnSe", "crystal": "ZnSe", "space_group": "F-43m", "property": "how much a point defect lowers the lattice thermal conductivity", "of": {"defect": "C on Zn's site", "site": "4a (0, 0, 0)", "charge": 0, "unpaired_electrons": 0, "guest's_distance_from_that_site_in_r²SCAN_Å": 0.0, "masses_amu": {"C": 12.0, "Zn": 65.4}, "1e20_per_cm3_as_percent_of_the_atoms": 0.23}, "series": ["Defects on Zn's site in ZnSe, at a charge of 0, as scatterers of heat", "C on Zn's site in ZnSe, at each charge, as a scatterer of heat", "C on Zn's site in different crystals, at a charge of 0, as a scatterer of heat"], "method": {"programs": "VASP 6.6.1 for the forces, phono3py 4.13 for three-phonon scattering and the Boltzmann equation, FourPhonon 1.3 for four-phonon scattering, and our own scripts for the sum over the three lowest branches, isotope scattering (by Tamura's formula), relaxations, force constants and T-matrix", "steps": ["The defect's spin and starting structure were taken from a separate search of ours in VASP, among several structures. ", "It was relaxed in r²SCAN in supercells of 64 and 216 sites, and from r²SCAN's structure in HSE06 and in PBEsol in 64, each at that method's own lattice constants. Since one k-point can distort a defect in the small supercell, r²SCAN relaxed it there with 4 symmetric ones, and the force that one alone then leaves was taken out of the other two methods' relaxations. Its distances and stretching constants are given for the large supercell in r²SCAN, and for the small one in the other two.", "In each of those, force constants were calculated for the guest and its first neighbours, and for any far-moved or spin-bearing atoms and their neighbours, by moves of ±0.02 Å, with symmetry used for equivalent atoms. In r²SCAN's small supercell that was done for the nearest 17 atoms, out to about the second neighbours, and every method takes the outer ones' part from there. HSE06 and PBEsol take the change from the small supercell to the large one from r²SCAN. Further out, to about 11 Å, the change in the force constants comes from the defect's strain and the pure crystal's third-order constants.", "Each phonon's rate of scattering is the T-matrix's, which holds to all orders for one defect in an endless crystal (after Mingo and others, 2010). It's averaged over the defect's orientations, multiplied by the concentration, and added to the phonon's other rates. A rate that is given for a frequency is a weighted mean over the phonons within about 12% of it, each scaled to it as the fourth power (or within about 20% and as the square, for the pure crystal's). So near a sharp resonance it can be far from the rate at that very frequency. Mass and bonds interfere, so their separate parts don't add up to the whole. A resonance here is a frequency at which one scattering channel's phase shift rises through an odd multiple of π/2, where that channel scatters as strongly as it can. It may be sharp or very broad, and is counted only if the shift goes on by at least 0.1π before it falls back. The shifts are found with the crystal's spectrum smoothed over about 0.2% of its highest frequency, so a resonance that needs a sharper feature of that spectrum, such as a flat band's edge, isn't counted. In 200 tests on coarser grids of frequencies and wavevectors, 96% gave the same result within 3%. In the others the lowest resonance moved by up to 60%, or was found on only one grid.", "The pure crystal was relaxed in each method, at 0 K and with no thermal expansion. HSE06's was relaxed in r²SCAN with the hybrid's change in the forces and stress added, as found in a supercell of 64 atoms.", "Its harmonic force constants come from moving each atom by ±0.02 Å, in r²SCAN in a supercell of 216 atoms. HSE06's and PBEsol's are those, plus the method's own difference from r²SCAN in 64 atoms. Each supercell has one k-point, away from Γ, and a cutoff of 420 eV. The dipoles' long-range part has VASP's Born charges in PBEsol, and the electronic permittivity in r²SCAN from our DFT code. It's multiplied by 1.04 in HSE06 and 0.86 in PBEsol, as fitted to their distant force constants.", "Its third- and fourth-order constants were fitted to the forces in small, randomly shaken supercells, in r²SCAN and in PBEsol. HSE06 has no fit of its own. It takes r²SCAN's, with the third order multiplied by 0.97, the ratio of the two methods' cubic forces in one shaken supercell.", "The conductivity is the lattice's alone, with three-phonon, four-phonon and natural isotope scattering, and is a mean over directions unless one is named. Relaxation times were summed over a mesh of 29,791 wavevectors, except in the three lowest branches, which our own script summed over 6,000 distinct ones that crowd towards Γ. There the three- and four-phonon rates are interpolated, with the three-phonon ones near Γ calculated on meshes two and four times as fine. For longer waves than were calculated, both are taken to fall as the square of the frequency. What the full solution of the Boltzmann equation adds to the relaxation times' result was taken from a mesh of 9,261 wavevectors, and the tunnelling between branches was added."], "known_error": "This method missed our pass mark against measurements at 300 K. For 11 impurities that give few free carriers, r²SCAN's added thermal resistivity is typically off by a factor of 1.6, either way, where the mark was 1.5. The worst three are off by 2.5 to 3, and the conductivity itself typically by 22%. Of 21 pairs of their samples that differ clearly, 15 are in the right order. A twelfth impurity gave no result. The change in the force constants is cut off beyond the nearest atoms, in every method alike. Against r²SCAN's own forces for a frozen sound wave, on ten dopants, that put the bonds' part of the scattering off by about 10% in the middle of the acoustic band, and by a typical factor of 1.5 (2.7 at worst) at the lowest frequencies tested, either way. Against published calculations of 12 defects, r²SCAN's added resistivity is within 40% for nine. For three shallow dopants it's about two to four times smaller than theirs, which we haven't explained."}, "structure": {"host": {"sites_in_r²SCAN": [["Zn", "4a", 0.0, 0.0, 0.0], ["Se", "4c", 0.25, 0.25, 0.25]], "starting_structure": "a measured one from the Crystallography Open Database"}, "the_guest's_place_in_r²SCAN_as_fractions_of_the_cell": [0.0, 0.0, 0.0], "nearby_atoms_in_r²SCAN_in_Å_from_the_guest_with_x_along_a_and_y_in_the_plane_of_a_and_b": [["C", 0.0, 0.0, 0.0], ["Se", 1.34, 1.34, 1.34], ["Se", -1.34, -1.34, 1.34], ["Se", -1.34, 1.34, -1.34], ["Se", 1.34, -1.34, -1.34], ["Zn", 2.8, 2.8, 0.0], ["Zn", -2.8, -2.8, 0.0], ["Zn", -2.8, 0.0, -2.8], ["Zn", 0.0, 2.8, -2.8], ["Zn", 2.8, 0.0, 2.8], ["Zn", 0.0, -2.8, 2.8], ["Zn", 2.8, -2.8, 0.0], ["Zn", 0.0, -2.8, -2.8], ["Zn", 2.8, 0.0, -2.8], ["Zn", -2.8, 2.8, 0.0], ["Zn", -2.8, 0.0, 2.8], ["Zn", 0.0, 2.8, 2.8]]}, "notes": {"on all the methods": ["These values are for this defect alone, spread at random, with no clusters or precipitates. The higher concentrations may be far more than the crystal can dissolve.", "Spin–orbit coupling is left out.", "In r²SCAN, the added resistivity at 1e20 per cm³ changes by 2.2% without the finest mesh of wavevectors, by relaxation times, and by 7.7% if the second neighbours' own force constants come from the strain alone.", "In the small supercell, one k-point leaves a force of up to 0.16 eV/Å in r²SCAN on the structure that was relaxed with several. So the defect feels its periodic images strongly there, and the other methods' differences from r²SCAN are less sure.", "The pure crystal's own force constants and scattering rates were calculated once beforehand, in 722 core-hours, which the runs below leave out."], "on r²SCAN": ["Left free, it lost some of the symmetry of r²SCAN's structure in the small supercell, but gained under 1 meV by that. The single k-point lacks that symmetry too and is the likely cause, so it was relaxed again with the symmetry held, and that is the structure used."], "on PBEsol": ["Left free, it lost some of the symmetry of r²SCAN's structure in the small supercell, but gained only 2 meV by that. The single k-point lacks that symmetry too and is the likely cause, so it was relaxed again with the symmetry held, and that is the structure used."]}, "run_times": ["r²SCAN relaxation in VASP, 4 runs (64 to 216 atoms): 1,598 to 7,743 s each on 32 vCPUs (AMD EPYC, Intel Xeon).", "r²SCAN relaxation in VASP (64 atoms): 176 s on 16 vCPUs (AMD EPYC).", "r²SCAN force constants in VASP, 2 runs (64 atoms): 1,384 to 1,499 s each on 16 vCPUs (AMD EPYC).", "the change in the force constants, and the supercell's stability, 8 runs: 1 to 2 s each on 4 vCPUs (AMD EPYC, Intel Xeon).", "r²SCAN force constants in VASP, 2 runs (216 atoms): 7,824 to 12,545 s each on 32 vCPUs (AMD EPYC).", "the T-matrix, and the Boltzmann equation in phono3py, 3 runs: 362 to 503 s each on 16 vCPUs (AMD EPYC, Intel Xeon).", "the scattering's phase shifts, for any resonances, 3 runs: 103 to 139 s each on 16 vCPUs (AMD EPYC).", "HSE06 relaxation in VASP (64 atoms): 969 s on 32 vCPUs (AMD EPYC).", "HSE06 force constants in VASP, 2 runs (64 atoms): 1,782 to 2,080 s each on 32 vCPUs (AMD EPYC, Intel Xeon).", "PBEsol relaxation in VASP, 2 runs (64 atoms): 195 to 366 s each on 16 vCPUs (AMD EPYC).", "PBEsol force constants in VASP (64 atoms): 464 s on 16 vCPUs (Intel Xeon)."]}